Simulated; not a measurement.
{"formula": "Sb2TeS2", "space_group": "R-3m", "property": "electric field gradients and quadrupole couplings", "method": {"name": "r²SCAN+rVV10", "program": "dft", "known_error": "In our tests on 74 crystals, 83 quadrupole couplings of various elements lay typically 10% from the measured ones, and within 25% four times in five, though small ones can be far off."}, "notes": ["The gradients are for atoms at rest. Vzz is the tensor's principal value of largest size. A coupling is the size of eQVzz/h, for the isotope's tabulated quadrupole moment Q (Stone, IAEA, INDC(NDS)-0833, 2021).", "Spin–orbit coupling is left out, which can move the gradients at and beside Sb and Te. In our tests it moved some heavy elements' by next to nothing, and Bi's in Bi₂Se₃ by over half.", "The remaining notes are on the crystal's structure and ground state.", "Without spin–orbit coupling, a narrow gap in r²SCAN+rVV10 of a compound of Sb, Te, Hg or Tl can be too wide as well as too narrow.", "With spin–orbit coupling a gap in r²SCAN+rVV10 is usually too narrow, so it needn't be nearer the real one than the gap without."], "caution": "The crystal's structure or ground state is in some doubt; see the notes after the results.", "structure": {"cell": {"a": 4.026, "c": 28.829}, "sites": [["Sb", "6c", 0, 0, 0.4063], ["Te", "3a", 0, 0, 0], ["S", "6c", 0, 0, 0.2137]], "relaxed_in": "r²SCAN+rVV10", "starting_structure": "a calculated one from the Alexandria database"}, "values": {"sites": {"Sb": {"Vzz_1e21_V_per_m2": -0.37, "asymmetry": 0.0, "Vzz_axis": "along c", "isotope": "121Sb", "quadrupole_coupling_size_MHz": 4.88, "highest_NQR_line_MHz": 1.46}, "Te": {"Vzz_1e21_V_per_m2": 22.1, "asymmetry": 0.0}, "S": {"Vzz_1e21_V_per_m2": -5.56, "asymmetry": 0.0, "isotope": "33S", "quadrupole_coupling_size_MHz": 9.32, "highest_NQR_line_MHz": 4.66}}}, "ground_state": {"method": "r²SCAN+rVV10", "program": "dft", "energy_above_hull_meV_per_atom": 109, "magnetic_order": "none"}, "notes_on_the_results": {"notes": ["By Löwdin's projections, Sb's p orbital along the axis of Vzz holds 0.83 electrons, and the two across it 0.82 each on average. These counts move charge from anions to cations, so they compare only between sites with like neighbours, and to about 0.03 electron. In our tests an imbalance of under 0.2 electron followed the gradient poorly.", "The remaining notes are on the crystal's structure and ground state.", "Another structure of this formula, one built by analogy with a form of Sb₂TeSe₂, in space group R3m, lies 65 meV per atom below the crystal."]}, "run_times": {"this_property": ["r²SCAN+rVV10 single point with electric field gradients (5 atoms, 392 k-points): 10 s on 4 vCPUs (AMD EPYC).", "r²SCAN+rVV10 single point (5 atoms, 392 k-points): 13 s on 4 vCPUs (AMD EPYC).", "Together these used 92 vCPU-seconds."]}}